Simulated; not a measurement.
{"formula": "Ca2Bi10O17", "space_group": "P1", "property": "Pockels effect", "method": {"name": "r²SCAN perturbation theory for χ⁽²⁾, the Raman tensors and the Born charges, and r²SCAN+rVV10 finite displacements for the vibrations at Γ, in a clamped cell at 0 K and at low optical frequency", "program": "The DFT code, with our own scripts for combining those by Veithen, Gonze and Ghosez's formula", "known_error": "In our tests on ten bulk crystals with gaps over 1.5 eV in r²SCAN, a main entry was typically 16% from the measured one and 0.6 to 1.3 times it, but three or four times off against films of AlN and GaN, and other entries were rougher."}, "notes": ["r is in Voigt's notation, with x along a and y in the plane of a and b. Symmetry gives the entries that aren't listed, and all change sign in the inverted crystal.", "Each largest value is over all polarisations of the light and directions of the field. The field's sense, which isn't given, is the one that makes r positive, and its parts' signs follow that.", "A field E changes the refractive index n by −n³rE/2.", "The electrons' and the ions' parts are given for the six largest entries only.", "Where a cation has a lone pair, as Pb, Bi and Sn can, r²SCAN can greatly overstate the polar distortion, as it did in PbTiO₃ and Sn₂P₂S₆.", "The tests that give the known error had no compound of Bi.", "The values leave out spin–orbit coupling.", "The remaining notes are on the crystal's structure and ground state.", "Without spin–orbit coupling, a wide gap in r²SCAN+rVV10 of an oxide of Bi is typically within about 10% of the measured edge of absorption.", "With spin–orbit coupling a gap in r²SCAN+rVV10 is usually too narrow, so it needn't be nearer the real one than the gap without."], "caution": "The crystal's structure or ground state is in some doubt; see the notes after the results.", "structure": {"cell": {"a": 7.365, "b": 7.161, "c": 9.818, "alpha": 94.36, "beta": 103.15, "gamma": 104.34}, "sites": [["Ca", "1a", 0, 0, 0], ["Ca", "1a", 0.6227, 0.5106, 0.9799], ["Bi", "1a", 0.2355, 0.1349, 0.6963], ["Bi", "1a", 0.2123, 0.6278, 0.6357], ["Bi", "1a", 0.3117, 0.895, 0.3042], ["Bi", "1a", 0.4164, 0.4034, 0.3036], ["Bi", "1a", 0.5182, 1.0058, 1.0177], ["Bi", "1a", 0.6837, 0.1564, 0.6322], ["Bi", "1a", 0.7681, 0.6712, 0.6896], ["Bi", "1a", 0.8203, 0.8345, 0.3311], ["Bi", "1a", 0.9201, 0.3176, 0.2816], ["Bi", "1a", 1.1359, 0.518, 0.9833], ["O", "1a", 0.0316, 0.8154, 0.6373], ["O", "1a", 0.1451, 0.1606, 0.2268], ["O", "1a", 0.1579, 0.5546, 0.2726], ["O", "1a", 0.2424, 0.8179, 0.0822], ["O", "1a", 0.409, 0.4861, 0.1106], ["O", "1a", 0.2692, 0.1425, 0.9085], ["O", "1a", 0.3324, 0.6226, 0.8504], ["O", "1a", 0.3972, 0.9358, 0.6552], ["O", "1a", 0.5492, 0.3247, 0.7452], ["O", "1a", 0.5547, 0.7815, 0.3839], ["O", "1a", 0.5287, 0.1204, 0.2334], ["O", "1a", 0.7673, 0.5376, 0.3114], ["O", "1a", 0.7396, 0.8422, 0.1142], ["O", "1a", 0.7878, 0.2764, 0.0649], ["O", "1a", 0.8258, 0.0154, 0.7759], ["O", "1a", 0.8816, 0.6788, 0.9007], ["O", "1a", 0.9264, 0.4404, 0.6709]], "relaxed_in": "r²SCAN+rVV10", "starting_structure": "a calculated one from the Alexandria database"}, "values": {"largest_r_pm_per_V": 3.19, "largest_n3r_pm_per_V": 40.7, "largest_n3r_over_the_permittivity_along_the_field_pm_per_V": 1.27, "of_the_largest_r": {"light_polarised": "at θ = 72° from z and φ = −167° from x", "field": "at θ = 85° from z and φ = 32° from x", "electrons_part_pm_per_V": -0.08, "ions_part_pm_per_V": 3.27, "clamped_permittivity_along_the_field": 38.8}, "of_the_largest_n3r_over_the_permittivity": {"light_polarised": "at θ = 82° from z and φ = −156° from x", "field": "at θ = 54° from z and φ = −165° from x", "refractive_index": 2.365, "r_pm_per_V": 2.32, "electrons_part_pm_per_V": -0.13, "ions_part_pm_per_V": 2.45, "clamped_permittivity_along_the_field": 24.1}, "r_pm_per_V": {"r11": 2.71, "r32": -2.03, "r52": -1.76, "r62": 0.92, "r31": 0.86, "r63": -0.74, "r33": 0.63, "r21": 0.62, "r13": 0.61, "r41": 0.58, "r23": 0.58, "r12": 0.56, "r42": -0.38, "r51": -0.32, "r61": 0.31, "r43": 0.23, "r22": 0.07, "r53": 0.0}, "electrons_parts_pm_per_V": {"r11": 0.19, "r32": -0.05, "r52": 0.07, "r62": -0.21, "r31": 0.1, "r63": 0.06}, "ions_parts_pm_per_V": {"r11": 2.52, "r32": -1.98, "r52": -1.83, "r62": 1.13, "r31": 0.76, "r63": -0.8}, "refractive_indices_for_light_polarised": {"at θ = 15° from z and φ = 151° from x": 2.204, "at θ = 75° from z and φ = −19° from x": 2.353, "at θ = 87° from z and φ = −109° from x": 2.409}}, "ground_state": {"method": "r²SCAN+rVV10", "program": "dft", "energy_above_hull_meV_per_atom": 38, "magnetic_order": "none"}, "notes_on_the_results": {"notes": ["The electrons' response keeps r²SCAN's own gap, which is about 2.9 eV on its k-mesh, though a mesh can miss the band edges. The cell is clamped, as above its acoustic resonances, so the part that a piezoelectric strain adds is left out.", "An assumed error of 0.06 eV/Å² in the force constants could change the largest r by about 0.45 pm/V.", "The product n³r is largest for about the same light and field as r.", "An assumed error of 0.06 eV/Å² in the force constants could change the r in the largest n³r over the permittivity by about 0.28 pm/V.", "The remaining notes are on the crystal's structure and ground state.", "The crystal's relaxation moved far from the starting structure.", "The ground state's band edges weren't searched for again with spin–orbit coupling, so its gap with that may be too wide."]}, "run_times": {"this_property": ["r²SCAN DFPT Raman tensors and χ⁽²⁾ with their ground state (29 atoms, 36 k-points, further k-points of its own for the field's response): 36 min on 16 vCPUs (AMD EPYC 7R32).", "r²SCAN+rVV10 finite-difference Γ-point phonons with their ground state (29 atoms, 36 k-points): 22 min on 16 vCPUs (AMD EPYC).", "r²SCAN DFPT permittivity and Born charges with their ground state (29 atoms, 36 k-points, further k-points of its own for the field's response): 63 s on 16 vCPUs (AMD EPYC).", "Together these used 16 vCPU-hours."]}}